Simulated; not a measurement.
{"subject": "A step of wet etching: the Si–C bond of Si(OH)₃–CH₃, attacked in water by F⁻, with 4 further water molecules", "context": "The cluster is a free molecule that stands for one site of a low-k organosilicate, with no lattice to hold it. The etchant is met in ammonium fluoride and buffered HF. Clusters and etchants are crossed systematically, so this needn't be a workable etch, and one step's rate isn't a film's etch rate.", "cluster_smiles": "O[Si:1](O)(O)[CH3:2]", "etchant_smiles": "[F-:3]", "numbered_atoms": "1 is the centre, 2 leaves it, and 3 or an atom like it attacks. Protons on N, O, S and halogens are free to move, so the names are of the starting forms.", "total_charge": -1, "method": {"search": "A learned potential (OrbMol-v2), with a correction for the solvent that we fitted to DFT, searched at random for the complexes, intermediates and saddles, with protons passing directly or by way of the other molecules. It kept only paths on which the named etchant breaks the named bond, though a water may bind the centre too, and which leave the cluster's other bonds whole. So an attack by another of the molecules, on another bond or on a capping group may be faster. Most of that search ran on a quicker network that we taught to copy the potential, which then refined the lowest. All structures are closed shells, so no path by way of radicals, or of the solid's own electrons and holes, was searched.", "structures_and_vibrations": "B3LYP-D4 in PySCF, in a C-PCM continuum of water with SMD's radii (but at least 2 Å for metals), then converged the lowest candidates, followed each saddle downhill to both its ends by relaxations in short steps, and gave the vibrations, by differences of its forces. Its basis is def2-SVP on H to F, and def2-TZVP on heavier atoms without the main groups' f functions, with diffuse functions on N, chalcogens and halogens. Every structure, vibration and energy here is from DFT or beyond. ", "energies": "Final energies are single points by PySCF, in the def2-TZVPD basis with density fitting, in SMD's continuum of water at 25 °C, with SMD18's radii for Br and I and at least 2 Å for each metal. Elements past Kr have def2's scalar-relativistic core potentials, and there is no other relativity, no spin–orbit coupling and no counterpoise correction. The second continuum is C-PCM, with 1.2 times the van der Waals radii (1.32 Å for H, and at least 2.4 Å for metals) and no surface tensions. The values in a vacuum are on the same structures. There most ions with two or more negative charges don't bind their last electrons, which only the basis holds in. CCSD(T) is a composite estimate of its basis limit in a vacuum, with ωB97M-V's solvation energy added: Hartree–Fock in quadruple zeta, MP2's correlation extrapolated from triple and quadruple zeta (both by PySCF), and Psi4's DLPNO-CCSD(T) less its local MP2 in triple zeta, with its normal cut-offs, but for a tight one on pairs and looser ones on triples. The bases are jun-cc-pV(n+d)Z for H, B to F and Al to Cl, cc-pwCVnZ for the d block, and aug-cc-pwCVnZ less its highest diffuse shell for the heavier p block, with core potentials from Cu on. The d block's outer cores and the heavier p block's d shells are correlated, and other cores are frozen. On 14 small reactions of ours, the local approximation was 0.014 eV (0.6% of their mean size) from canonical CCSD(T) on average, and at most 0.04 eV (3%), and bound every complex a little too weakly. ωB97M-V was repeated in def2-QZVPPD, as a check of the basis. Psi4 repeated ωB97M-V as a second code, with PCMSolver's IEF-PCM on the same spheres, in the median of five tilings. It began from PySCF's orbitals in a small basis, and took from PySCF SMD's surface tensions and any core potentials' integrals.", "charges_and_bond_orders": "Charges, Wiberg's bond orders (both in intrinsic atomic orbitals) and frontier levels are ωB97M-V's in SMD. Atoms are numbered by their lines in that point's own structure, and angles are in degrees.", "free_energies": "A free energy adds to each method's energy the zero-point and thermal terms of a rigid rotor and harmonic oscillator, with Grimme's free-rotor entropy for soft modes, at 1 mol/L. Each state is the lowest arrangement that was found for it, with no symmetry number or entropy of conformers, so values are for one bond. Changes of conformer and of hydrogen bonds, the moves of protons away from an intermediate's centre or within the reactants' and products' complexes, and a metal's uptake of water are all taken to be fast.", "barriers_and_rates": "The barrier is the largest rise in free energy along the path, from the separate reactants, their complex, or any intermediate that is reached before that rise's top. B3LYP-D4, with estimated thermal terms, judges which minima off the path are so reached. But where such a minimum seemed deep enough to raise the barrier, and its way in lay within about 30 kJ/mol of that top, ωB97M-V at 25 °C settles it for all methods. Every method's barrier is along the path that is lowest by ωB97M-V, which needn't be its own lowest. Rates are Eyring's, with no tunnelling or recrossing. The continuum is that of pure water at 25 °C at every temperature, which is a rough stand-in for a hot or concentrated bath, and its own entropy is counted in the energy. Bringing molecules together costs a gas's entropy here, so a barrier from the separate reactants probably grows too fast with temperature, by roughly 15 kJ/mol in 100 K, and these rates give no reliable activation energy."}, "known_errors": "These calculations missed their check against measurements, in every method. On 31 measured rates of molecules in water, ωB97M-V's barriers are 13 kJ/mol (17%) off on average, which is over a hundredfold in rate. It orders 49 of 53 clearly different pairs of molecules' rates rightly, but its differences are about as far off as the measured ones are large. Against 19 etch rates of Si, Ge and their compounds, each taken as one site's barrier, it's 27 kJ/mol (30%) off, and orders only 16 of 21 clear pairs rightly, so it doesn't predict selectivities. Its 22 activation energies are 30 kJ/mol (51%) too low on average. No molecule tested an oxidation, fluoride's attack on Si, or any bond of Si or Ge but Si–O, and nothing tested HfO₂, ZrO₂, a low-k film or any III–V compound but AlN. In our own tests, three new searches in place of the one, with an earlier and less thorough way of following them up, moved 102 barriers by 4 kJ/mol (6%) on average, 13 of them by over 10, and by at most 26. Converging and vibrating the structures again in a triple-zeta basis on every atom moved 21 smaller cases' barriers by 1.2 kJ/mol (1.4%) on average, and by at most 4. The forces leave out the grid's response. Adding it, on a finer grid, moved 34 structures' free energies by 0.3 kJ/mol on average (0.4% of a typical barrier), and by at most 3.", "separate_reactants": {"about": "The zero of every level is the cluster alone at 1 mol/L, and the etchant together with its waters at 1 mol/L, each in the continuum. The etchant's waters are arranged as in a further search, for forms with fewer hydrogen bonds, whose softer vibrations lower the free energy. ", "cluster": {"centre": "Si2", "centre's_charge": 1.86, "centre's_neighbours": [{"atoms": "Si2–C1", "group": "CH₃, which leaves", "length_ang": 1.842, "bond_order": 0.79, "charge": -0.95}, {"atoms": "Si2–O3", "group": "OH", "length_ang": 1.65, "bond_order": 0.74, "charge": -0.92, "hydrogen_bonds_accepted": 0, "angle_from_the_leaving_atom": 114}, {"atoms": "Si2–O4", "group": "OH", "length_ang": 1.65, "bond_order": 0.74, "charge": -0.92, "hydrogen_bonds_accepted": 0, "angle_from_the_leaving_atom": 114}, {"atoms": "Si2–O5", "group": "OH", "length_ang": 1.651, "bond_order": 0.75, "charge": -0.92, "hydrogen_bonds_accepted": 0, "angle_from_the_leaving_atom": 106}], "highest_filled_eV": -11.13, "lowest_empty_eV": 0.699}, "etchant_with_its_waters": {"molecules": "F⁻ + 4 H₂O", "highest_filled_eV": -11.175, "imaginary_modes_counted_as_real_per_cm": ["52i", "10i"]}}, "mechanism": "associative: the centre takes a new group, and the bond breaks afterwards", "lowest_path_found": [{"point": "the reactants' complex", "molecules": "SiCH₆O₃ + F⁻ + 4 H₂O", "free_energy_at_25_C_kJ_per_mol": {"ωB97M-V": 30.1, "PBE0-D3(BJ)": 24.2, "r²SCAN-D4": 18.4, "LC-ωPBE-D3(BJ)": 36.4, "CCSD(T)": 36.2, "ωB97M-V in C-PCM": 18.4}, "energy_without_thermal_terms_by_ωB97M-V_kJ_per_mol": -61.9, "centre": "Si2", "centre's_charge": 1.81, "centre's_neighbours": [{"atoms": "Si2–C5", "group": "CH₃, which leaves", "length_ang": 1.842, "bond_order": 0.82, "charge": -0.93}, {"atoms": "Si2–O1", "group": "OH", "length_ang": 1.653, "bond_order": 0.75, "charge": -0.94, "hydrogen_bonds_accepted": 0, "angle_from_the_leaving_atom": 108}, {"atoms": "Si2–O3", "group": "OH", "length_ang": 1.662, "bond_order": 0.71, "charge": -0.92, "hydrogen_bonds_accepted": 1, "angle_from_the_leaving_atom": 109}, {"atoms": "Si2–O4", "group": "OH", "length_ang": 1.643, "bond_order": 0.78, "charge": -0.96, "hydrogen_bonds_accepted": 0, "angle_from_the_leaving_atom": 111}]}, {"point": "saddle 1", "what": "Between the two ends of its descents, Si2–F6 forms.", "unstable_mode_per_cm": "160i", "that_mode_mostly_changes": ["Si2–F6"], "free_energy_at_25_C_kJ_per_mol": {"ωB97M-V": 69.0, "PBE0-D3(BJ)": 72.7, "r²SCAN-D4": 66.7, "LC-ωPBE-D3(BJ)": 78.0, "CCSD(T)": 75.3, "ωB97M-V in C-PCM": 61.5}, "energy_without_thermal_terms_by_ωB97M-V_kJ_per_mol": -17.7, "centre": "Si2", "centre's_charge": 1.82, "centre's_neighbours": [{"atoms": "Si2–C5", "group": "CH₃, which leaves", "length_ang": 1.856, "bond_order": 0.79, "charge": -0.93}, {"atoms": "Si2–O1", "group": "OH", "length_ang": 1.676, "bond_order": 0.69, "charge": -0.89, "hydrogen_bonds_accepted": 1, "angle_from_the_leaving_atom": 119}, {"atoms": "Si2–O3", "group": "OH", "length_ang": 1.698, "bond_order": 0.65, "charge": -0.9, "hydrogen_bonds_accepted": 1, "angle_from_the_leaving_atom": 100}, {"atoms": "Si2–O4", "group": "OH", "length_ang": 1.662, "bond_order": 0.74, "charge": -0.92, "hydrogen_bonds_accepted": 0, "angle_from_the_leaving_atom": 118}, {"atoms": "Si2–F6", "group": "F", "length_ang": 2.275, "bond_order": 0.19, "charge": -0.72, "hydrogen_bonds_accepted": 1, "angle_from_the_leaving_atom": 85}]}, {"point": "intermediate 1", "what": "an adduct", "molecules": "SiCH₆O₃F⁻ + 4 H₂O", "free_energy_at_25_C_kJ_per_mol": {"ωB97M-V": 55.5, "PBE0-D3(BJ)": 59.8, "r²SCAN-D4": 53.1, "LC-ωPBE-D3(BJ)": 65.0, "CCSD(T)": 58.5, "ωB97M-V in C-PCM": 48.9}, "energy_without_thermal_terms_by_ωB97M-V_kJ_per_mol": -32.6, "centre": "Si2", "centre's_charge": 1.81, "centre's_neighbours": [{"atoms": "Si2–C5", "group": "CH₃, which leaves", "length_ang": 1.875, "bond_order": 0.76, "charge": -0.93}, {"atoms": "Si2–O1", "group": "OH", "length_ang": 1.704, "bond_order": 0.66, "charge": -0.89, "hydrogen_bonds_accepted": 1, "angle_from_the_leaving_atom": 121}, {"atoms": "Si2–O3", "group": "OH", "length_ang": 1.755, "bond_order": 0.56, "charge": -0.91, "hydrogen_bonds_accepted": 1, "angle_from_the_leaving_atom": 94}, {"atoms": "Si2–O4", "group": "OH", "length_ang": 1.686, "bond_order": 0.71, "charge": -0.92, "hydrogen_bonds_accepted": 0, "angle_from_the_leaving_atom": 121}, {"atoms": "Si2–F6", "group": "F", "length_ang": 1.86, "bond_order": 0.38, "charge": -0.65, "hydrogen_bonds_accepted": 1, "angle_from_the_leaving_atom": 89}]}, {"point": "saddle 2", "what": "Between the two ends of its descents, Si2–C5 breaks and H12 moves from O3 to C5.", "unstable_mode_per_cm": "1271i", "that_mode_mostly_changes": ["C5–H12", "O3–H12"], "free_energy_at_25_C_kJ_per_mol": {"ωB97M-V": 176.7, "PBE0-D3(BJ)": 172.1, "r²SCAN-D4": 159.5, "LC-ωPBE-D3(BJ)": 192.4, "CCSD(T)": 180.6, "ωB97M-V in C-PCM": 167.1}, "energy_without_thermal_terms_by_ωB97M-V_kJ_per_mol": 100.0, "centre": "Si2", "centre's_charge": 1.92, "centre's_neighbours": [{"atoms": "Si2–C5", "group": "CH₃, which leaves", "length_ang": 2.504, "bond_order": 0.22, "charge": -0.99}, {"atoms": "Si2–O1", "group": "OH", "length_ang": 1.664, "bond_order": 0.7, "charge": -0.88, "hydrogen_bonds_accepted": 1, "angle_from_the_leaving_atom": 87}, {"atoms": "Si2–O3", "group": "OH", "length_ang": 1.639, "bond_order": 0.76, "charge": -0.99, "hydrogen_bonds_accepted": 1, "angle_from_the_leaving_atom": 76}, {"atoms": "Si2–O4", "group": "OH", "length_ang": 1.654, "bond_order": 0.73, "charge": -0.91, "hydrogen_bonds_accepted": 0, "angle_from_the_leaving_atom": 87}, {"atoms": "Si2–F6", "group": "F", "length_ang": 1.66, "bond_order": 0.55, "charge": -0.6, "hydrogen_bonds_accepted": 1, "angle_from_the_leaving_atom": 176}], "other_changing_bonds": [{"atoms": "O3–H12", "length_ang": 1.136, "bond_order": 0.49}, {"atoms": "C5–H12", "length_ang": 1.552, "bond_order": 0.31}]}, {"point": "the products' complex", "molecules": "SiH₂O₃F⁻ + CH₄ + 4 H₂O", "free_energy_at_25_C_kJ_per_mol": {"ωB97M-V": -51.0, "PBE0-D3(BJ)": -50.6, "r²SCAN-D4": -64.7, "LC-ωPBE-D3(BJ)": -40.5, "CCSD(T)": -52.6, "ωB97M-V in C-PCM": -58.8}, "energy_without_thermal_terms_by_ωB97M-V_kJ_per_mol": -126.8, "centre": "Si2", "centre's_charge": 1.92, "centre's_neighbours": [{"atoms": "Si2–C5", "group": "CH₄, which leaves", "length_ang": 4.239, "bond_order": 0, "charge": -0.67}, {"atoms": "Si2–O1", "group": "OH", "length_ang": 1.644, "bond_order": 0.73, "charge": -0.96, "hydrogen_bonds_accepted": 0}, {"atoms": "Si2–O3", "group": "OH", "length_ang": 1.644, "bond_order": 0.73, "charge": -0.96, "hydrogen_bonds_accepted": 0}, {"atoms": "Si2–O4", "group": "O", "length_ang": 1.58, "bond_order": 0.97, "charge": -1.09, "hydrogen_bonds_accepted": 2}, {"atoms": "Si2–F6", "group": "F", "length_ang": 1.637, "bond_order": 0.57, "charge": -0.61, "hydrogen_bonds_accepted": 0}]}], "barrier": {"at_25_C_kJ_per_mol": {"ωB97M-V": 176.7, "PBE0-D3(BJ)": 172.1, "r²SCAN-D4": 159.5, "LC-ωPBE-D3(BJ)": 192.4, "CCSD(T)": 180.6, "ωB97M-V in C-PCM": 167.1}, "range_over_the_methods_kJ_per_mol": 32.9, "that_range_as_percent_of_ωB97M-V's_barrier": 19, "by_ωB97M-V_it_runs": "from the separate reactants to saddle 2", "its_parts_by_ωB97M-V_kJ_per_mol": {"energy_in_a_vacuum": 8.4, "the_continuum": 91.7, "zero_point_energy": 8.7, "thermal_enthalpy": -8.6, "minus_T_times_entropy": 76.5}, "the_same_rise_by_the_structures'_B3LYP-D4_kJ_per_mol": 201.8, "the_same_rise_in_repeats_kJ_per_mol": {"ωB97M-V/def2-QZVPPD": 177.7, "ωB97M-V by Psi4": 176.9}}, "rates": [{"celsius": 25, "barrier_by_ωB97M-V_kJ_per_mol": 176.7, "log10_of_the_rate_per_second_with_1_mol_per_L_of_etchant": {"ωB97M-V": -18.2, "PBE0-D3(BJ)": -17.4, "r²SCAN-D4": -15.1, "LC-ωPBE-D3(BJ)": -20.9, "CCSD(T)": -18.8, "ωB97M-V in C-PCM": -16.5}, "log10_of_the_dilute_rate_constant_from_the_separate_reactants_by_ωB97M-V_L_per_mol_s": -18.2}, {"celsius": 80, "barrier_by_ωB97M-V_kJ_per_mol": 190.0, "log10_of_the_rate_per_second_with_1_mol_per_L_of_etchant": {"ωB97M-V": -15.2, "PBE0-D3(BJ)": -14.6, "r²SCAN-D4": -12.7, "LC-ωPBE-D3(BJ)": -17.6, "CCSD(T)": -15.8, "ωB97M-V in C-PCM": -13.8}}], "another_path": {"mechanism": "dissociative: the bond breaks before the new group binds", "points": ["the reactants' complex", {"point": "saddle 3", "what": "Between the two ends of its descents, Si2–C5 breaks and H11 moves from F6 to C5.", "unstable_mode_per_cm": "793i", "that_mode_mostly_changes": ["F6–H11", "C5–H11"], "free_energy_at_25_C_kJ_per_mol": {"ωB97M-V": 214.3, "PBE0-D3(BJ)": 202.5, "r²SCAN-D4": 187.6, "LC-ωPBE-D3(BJ)": 218.7, "CCSD(T)": 225.2, "ωB97M-V in C-PCM": 210.1}, "energy_without_thermal_terms_by_ωB97M-V_kJ_per_mol": 142.0, "centre": "Si2", "centre's_charge": 1.85, "centre's_neighbours": [{"atoms": "Si2–C5", "group": "CH₄, which leaves", "length_ang": 2.068, "bond_order": 0.38, "charge": -0.91}, {"atoms": "Si2–O1", "group": "O", "length_ang": 1.569, "bond_order": 1.04, "charge": -1.08, "hydrogen_bonds_accepted": 2, "angle_from_the_leaving_atom": 109}, {"atoms": "Si2–O3", "group": "OH", "length_ang": 1.631, "bond_order": 0.78, "charge": -0.93, "hydrogen_bonds_accepted": 0, "angle_from_the_leaving_atom": 108}, {"atoms": "Si2–O4", "group": "OH", "length_ang": 1.635, "bond_order": 0.76, "charge": -0.94, "hydrogen_bonds_accepted": 0, "angle_from_the_leaving_atom": 98}], "other_changing_bonds": [{"atoms": "C5–H11", "length_ang": 1.275, "bond_order": 0.53}, {"atoms": "F6–H11", "length_ang": 1.343, "bond_order": 0.24}], "other_imaginary_modes_counted_as_real_per_cm": ["6i"]}, {"point": "intermediate 2", "what": "an intermediate with the bond broken and nothing in its place", "molecules": "SiHO₃⁻ + CH₄ + HF + 4 H₂O", "free_energy_at_25_C_kJ_per_mol": {"ωB97M-V": 137.9, "PBE0-D3(BJ)": 131.5, "r²SCAN-D4": 120.1, "LC-ωPBE-D3(BJ)": 147.8, "CCSD(T)": 143.4, "ωB97M-V in C-PCM": 124.9}, "energy_without_thermal_terms_by_ωB97M-V_kJ_per_mol": 79.3, "centre": "Si2", "centre's_charge": 1.88, "centre's_neighbours": [{"atoms": "Si2–C5", "group": "CH₄, which leaves", "length_ang": 3.229, "bond_order": 0, "charge": -0.68}, {"atoms": "Si2–O1", "group": "O", "length_ang": 1.548, "bond_order": 1.16, "charge": -1.04, "hydrogen_bonds_accepted": 2, "angle_from_the_leaving_atom": 89}, {"atoms": "Si2–O3", "group": "OH", "length_ang": 1.565, "bond_order": 1.02, "charge": -0.98, "hydrogen_bonds_accepted": 0, "angle_from_the_leaving_atom": 92}, {"atoms": "Si2–O4", "group": "OH", "length_ang": 1.604, "bond_order": 0.86, "charge": -0.91, "hydrogen_bonds_accepted": 0, "angle_from_the_leaving_atom": 91}]}, {"point": "held point 1", "what": "No lower saddle was found for this part, in which Si2–F6 forms. In its place this is the structure relaxed with Si2–F6 held apart, from which DFT falls to the bonded side when it's let go.", "force_left_on_that_bond_eV_per_ang": 0.1, "free_energy_at_25_C_kJ_per_mol": {"ωB97M-V": 170.6, "PBE0-D3(BJ)": 167.4, "r²SCAN-D4": 153.6, "LC-ωPBE-D3(BJ)": 182.0, "CCSD(T)": 177.3, "ωB97M-V in C-PCM": 161.3}, "energy_without_thermal_terms_by_ωB97M-V_kJ_per_mol": 103.7, "centre": "Si2", "centre's_charge": 1.9, "centre's_neighbours": [{"atoms": "Si2–C5", "group": "CH₄, which leaves", "length_ang": 3.931, "bond_order": 0, "charge": -0.67}, {"atoms": "Si2–O1", "group": "OH", "length_ang": 1.594, "bond_order": 0.88, "charge": -0.91, "hydrogen_bonds_accepted": 0, "angle_from_the_leaving_atom": 75}, {"atoms": "Si2–O3", "group": "OH", "length_ang": 1.598, "bond_order": 0.87, "charge": -0.91, "hydrogen_bonds_accepted": 0, "angle_from_the_leaving_atom": 135}, {"atoms": "Si2–O4", "group": "O", "length_ang": 1.534, "bond_order": 1.25, "charge": -1.06, "hydrogen_bonds_accepted": 1, "angle_from_the_leaving_atom": 68}, {"atoms": "Si2–F6", "group": "F", "length_ang": 3.277, "bond_order": 0.03, "charge": -0.74, "hydrogen_bonds_accepted": 2, "angle_from_the_leaving_atom": 64}], "other_imaginary_modes_counted_as_real_per_cm": ["7i"]}, "the products' complex"], "barrier_at_25_C_kJ_per_mol": {"ωB97M-V": 214.3, "PBE0-D3(BJ)": 202.5, "r²SCAN-D4": 187.6, "LC-ωPBE-D3(BJ)": 218.7, "CCSD(T)": 225.2, "ωB97M-V in C-PCM": 210.1}}, "net_reaction": {"about": "That bond's reaction with the neutral reagent, between separate molecules in the continuum with no explicit water, each at 1 mol/L but for water, which is pure. Against eight measured equilibria, ωB97M-V's net reactions are 28 kJ/mol (109%) too favourable for the four in which HF replaces a borate's OH, and 6 (47%) off on average for the rest. Against the NBS tables (Wagman et al., J. Phys. Chem. Ref. Data 11, Suppl. 2, 1982), ωB97M-V in SMD hydrates a lone HF 14 kJ/mol (43%) too weakly, and a water 4 kJ/mol (16%) too strongly, which by itself makes the side with HF too high.", "smiles": "C[Si](O)(O)O + F >> C + O[Si](O)(O)F", "free_energy_at_25_C_kJ_per_mol": {"ωB97M-V": -133.4, "PBE0-D3(BJ)": -126.5, "r²SCAN-D4": -139.9, "LC-ωPBE-D3(BJ)": -127.5, "CCSD(T)": -135.2, "ωB97M-V in C-PCM": -139.3}, "energy_without_thermal_terms_by_ωB97M-V_kJ_per_mol": -130.0}, "other_saddles_or_held_points": {"about": "These are the structures' own B3LYP-D4 energies, with no thermal terms, above the reactants' complex. None is on the paths above.", "list": [{"between": ["the reactants' complex", "an adduct"], "is_a_saddle": true, "energy_kJ_per_mol": 102.6, "changing_bonds_ang": ["Si–O 2.17", "F–H 1.33", "O–H 1.07"]}, {"between": ["the products' complex", "an intermediate with the bond broken and nothing in its place"], "is_a_saddle": true, "energy_kJ_per_mol": 152.9, "changing_bonds_ang": ["Si–F 3.08", "F–H 1.07", "O–H 1.31"]}, {"between": ["the reactants' complex", "an intermediate with the bond broken and nothing in its place"], "is_a_saddle": true, "energy_kJ_per_mol": 206.8, "changing_bonds_ang": ["Si–C 2.07", "C–H 1.25", "F–H 1.40"]}]}, "starts_in_the_search": 7761, "series": ["Si–CH₃, with OH or F on the centre, in which what changes is the number of F groups on the centre", "Si–CH₃, with OH or OSiH₃ on the centre, in which what changes is the number of OSiH₃ groups on the centre", "Si–CH₃, with OH or CH₃ on the centre, in which what changes is the number of CH₃ groups on the centre", "Si(OH)₃ bound to an organic group, in which what changes is the group that leaves", "Si(OH)₃ bound to a bridging C, in which what changes is the group that leaves", "Si(OH)₃–CH₃ with each etchant"], "structures_ang": {"the separate cluster": ["C -1.303 -0.130 0.599", "Si 0.368 -0.042 -0.171", "O 1.531 -0.867 0.659", "O 0.465 -0.794 -1.636", "O 0.737 1.563 -0.290", "H -1.301 0.343 1.595", "H -1.620 -1.178 0.714", "H -2.048 0.391 -0.025", "H 1.711 -0.606 1.575", "H -0.128 -0.497 -2.342", "H 1.587 1.818 -0.679"], "the reactants' complex": ["O 1.734 -0.116 0.094", "Si 0.824 -0.713 -1.150", "O -0.468 0.299 -1.414", "O 0.265 -2.215 -0.788", "C 1.872 -0.754 -2.664", "F -1.190 -2.183 1.327", "O -2.529 -0.180 0.268", "O 0.287 -0.385 2.415", "O -1.380 1.807 1.929", "O -0.214 2.867 -0.398", "H 1.320 -0.157 0.991", "H -1.287 0.120 -0.871", "H -0.309 -2.288 0.035", "H 2.208 0.261 -2.929", "H 2.764 -1.381 -2.508", "H 1.308 -1.161 -3.518", "H -2.294 0.555 0.879", "H -2.129 -0.981 0.700", "H -0.292 -1.143 2.101", "H 0.693 -0.674 3.246", "H -0.934 2.255 1.175", "H -0.747 1.108 2.210", "H -0.230 1.988 -0.845", "H 0.726 3.070 -0.284"], "saddle 1": ["O 0.731 -1.423 0.505", "Si -0.389 -0.533 1.378", "O 0.702 0.317 2.364", "O -1.215 -1.384 2.543", "C -1.247 0.886 0.543", "F -1.733 -1.827 0.076", "O 2.151 2.230 1.005", "O -1.761 -1.044 -2.368", "O 2.336 0.288 -1.022", "O 0.391 0.621 -3.030", "H 0.266 -2.042 -0.083", "H 1.324 -0.220 2.875", "H -1.859 -1.975 2.119", "H -2.329 0.713 0.460", "H -0.849 1.026 -0.474", "H -1.081 1.820 1.103", "H 1.620 1.598 1.548", "H 1.539 2.951 0.795", "H -1.749 -1.846 -2.910", "H -0.341 0.022 -2.759", "H 1.845 -0.395 -0.512", "H 2.336 1.060 -0.412", "H 1.073 0.525 -2.328", "H -1.762 -1.368 -1.417"], "intermediate 1": ["O 0.740 -1.441 0.449", "Si -0.505 -0.612 1.265", "O 0.662 0.257 2.246", "O -1.185 -1.372 2.608", "C -1.262 0.945 0.548", "F -1.675 -1.613 0.221", "O 2.090 2.192 1.034", "O -1.723 -1.094 -2.398", "O 2.321 0.296 -1.017", "O 0.413 0.633 -3.045", "H 0.401 -2.102 -0.171", "H 1.283 -0.314 2.722", "H -1.884 -1.995 2.366", "H -2.360 0.872 0.505", "H -0.907 1.086 -0.486", "H -0.993 1.845 1.119", "H 1.540 1.515 1.517", "H 1.477 2.915 0.835", "H -1.617 -1.946 -2.846", "H -0.313 0.023 -2.790", "H 1.821 -0.386 -0.510", "H 2.313 1.067 -0.405", "H 1.087 0.539 -2.333", "H -1.724 -1.311 -1.435"], "saddle 2": ["O -1.599 -0.184 -0.158", "Si -0.557 -1.477 -0.260", "O 1.040 -1.205 -0.507", "O -1.234 -2.923 -0.692", "C -0.379 -0.960 -2.704", "F -0.565 -1.790 1.370", "O 2.362 0.722 0.921", "O 0.882 3.069 0.470", "O -1.126 1.755 1.814", "O 0.761 0.087 3.095", "H -1.781 0.257 -1.001", "H 0.676 -1.034 -1.569", "H -1.329 -3.059 -1.646", "H -0.126 0.052 -3.073", "H -1.475 -1.060 -2.814", "H 0.067 -1.693 -3.403", "H 1.911 0.039 0.362", "H 1.917 1.567 0.686", "H 0.613 3.188 -0.453", "H 0.093 2.673 0.919", "H -1.377 1.095 1.130", "H -0.517 1.248 2.398", "H 0.318 -0.693 2.716", "H 1.425 0.325 2.401"], "the products' complex": ["O -1.492 -1.847 1.697", "Si 0.093 -1.436 1.559", "O 0.300 0.026 2.283", "O 0.718 -1.568 0.114", "C -0.704 1.948 -0.866", "F 0.781 -2.502 2.594", "O 2.638 -0.050 -0.776", "O 2.158 1.717 1.220", "O -0.856 -1.454 -1.979", "O -3.008 -0.950 -0.395", "H -3.113 0.011 -0.324", "H 0.977 0.645 1.906", "H 1.921 -0.677 -0.430", "H 0.108 1.453 -1.415", "H -1.550 2.131 -1.544", "H -0.342 2.905 -0.461", "H -0.224 -1.495 -1.192", "H -2.093 -1.510 0.986", "H 1.699 2.480 0.834", "H 2.414 1.152 0.443", "H 3.473 -0.529 -0.670", "H -0.583 -0.671 -2.481", "H -1.028 1.300 -0.040", "H -2.286 -1.078 -1.065"], "saddle 3": ["O -0.132 1.080 -0.271", "Si -0.876 -0.291 -0.103", "O -2.066 -0.438 1.002", "O -1.542 -0.953 -1.442", "C 0.515 -1.774 0.277", "F 0.676 -0.486 2.526", "O -1.510 0.551 3.459", "O -0.096 -0.553 -3.694", "O 1.032 1.647 -2.562", "O 1.623 1.898 1.592", "H 0.487 -1.032 1.314", "H -1.952 -0.020 1.894", "H -1.030 -0.859 -2.289", "H -0.154 -2.643 0.234", "H 1.412 -2.107 0.834", "H 0.949 -1.539 -0.708", "H -0.602 0.211 3.243", "H -1.424 1.516 3.475", "H 0.383 0.261 -3.388", "H 0.594 -1.223 -3.818", "H 0.584 1.478 -1.675", "H 0.651 2.475 -2.890", "H 1.483 1.103 2.145", "H 0.995 1.698 0.847"], "intermediate 2": ["O 0.955 -0.414 -0.826", "Si -0.189 -1.404 -0.495", "O -0.285 -2.340 0.755", "O -1.418 -1.603 -1.506", "C -1.750 0.975 1.031", "F 1.108 -2.370 2.636", "O 0.673 1.343 -2.834", "O 2.157 1.319 0.944", "O -1.533 -0.035 -3.600", "O 1.599 0.120 3.430", "H -0.881 0.742 1.662", "H 0.440 -2.348 1.702", "H -1.468 -1.028 -2.337", "H -1.412 1.354 0.056", "H -2.358 1.747 1.525", "H -2.368 0.075 0.892", "H 0.818 0.731 -2.061", "H 0.464 2.204 -2.441", "H 1.735 0.687 0.318", "H 1.988 0.930 1.830", "H -1.344 -0.501 -4.430", "H -0.742 0.545 -3.438", "H 2.374 0.094 4.011", "H 1.438 -0.822 3.176"], "held point 1": ["O -1.569 0.066 -1.402", "Si 0.010 0.172 -1.590", "O 0.649 1.626 -1.424", "O 0.852 -1.034 -2.026", "C -0.530 -2.927 0.768", "F -0.058 0.820 1.621", "O -0.554 2.928 0.466", "O 2.457 0.100 1.598", "O 2.836 -1.899 -0.395", "O -2.904 2.151 -0.623", "H -2.164 2.641 -0.187", "H 0.209 2.280 -0.785", "H -0.228 -1.912 1.062", "H -1.114 -3.386 1.578", "H 0.367 -3.533 0.573", "H -1.141 -2.877 -0.144", "H -0.346 2.105 1.059", "H -0.168 3.709 0.888", "H 1.494 0.349 1.586", "H 2.560 -0.600 0.919", "H 2.528 -2.740 -0.026", "H 2.122 -1.627 -1.026", "H -3.187 2.711 -1.362", "H -2.121 0.878 -1.130"]}, "run_times": ["search by a learned potential (OrbMol-v2) plus a model of solvation (24 atoms): 769 s on 32 vCPUs (AMD EPYC).", "convergence of saddles, with the descents to their ends, by B3LYP-D4 in C-PCM water, in PySCF, 10 runs (24 atoms): 74 to 706 s each on 8 vCPUs (AMD EPYC, Intel Xeon).", "relaxation of the lowest candidates by B3LYP-D4 in C-PCM water, in PySCF, 5 runs (24 atoms): 80 to 502 s each on 8 vCPUs (AMD EPYC, Intel Xeon).", "vibrations by B3LYP-D4 in C-PCM water, in PySCF, 8 runs (24 atoms): 385 to 696 s each on 16 vCPUs (AMD EPYC, Intel Xeon).", "def2-TZVPD single points in PySCF, in four functionals in SMD water, and in ωB97M-V also in C-PCM and a vacuum, 14 runs (2 to 24 atoms): 11 to 1,177 s each on 4 vCPUs (AMD EPYC, Intel Xeon).", "search by a learned potential (OrbMol-v2) plus a model of solvation, 2 runs (11 to 13 atoms): 84 to 417 s each on 16 vCPUs (AMD EPYC).", "relaxation of the lowest candidates by B3LYP-D4 in C-PCM water, in PySCF, 5 runs (2 to 13 atoms): 12 to 125 s each on 4 vCPUs (AMD EPYC).", "vibrations by B3LYP-D4 in C-PCM water, in PySCF, 5 runs (2 to 13 atoms): 7 to 176 s each on 4 vCPUs (AMD EPYC).", "search by a learned potential (OrbMol-v2) plus a model of solvation, 3 runs (2 to 8 atoms): 11 to 142 s each on 4 vCPUs (AMD EPYC).", "ωB97M-V/def2-QZVPPD single point in SMD water, in PySCF, 8 runs (24 atoms): 268 to 398 s each on 8 vCPUs (AMD EPYC, Intel Xeon).", "ωB97M-V/def2-QZVPPD single point in SMD water, in PySCF, 2 runs (11 to 13 atoms): 64 to 90 s each on 4 vCPUs (AMD EPYC, Intel Xeon)."]}